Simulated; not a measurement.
{"material": "CoAl(110) on Ti-ended Ti₂AlC(0001) (211 MAX structure)", "family": "metal films on conducting carbides and nitrides", "design": {"metal": "CoAl(110)", "substrate": "Ti2AlC(0001):Ti"}, "interface": "CoAl(110) on Ti-ended Ti₂AlC(0001) (211 MAX structure)", "metal_structure": "caesium chloride", "model": "A clean film on a clean face, at 0 K. It is strained to a common cell with at least six of its atoms to a layer, and never to a smaller one or a multiple of that, even where the two lattices match, so it usually meets the face at many different sites. The work of adhesion is the work to part them, or twice the metal's surface energy if that is less. The contact angle follows from it by the Young–Dupré equation.", "method": "r²SCAN+rVV10 with PAW at 450 eV, in the DFT code. The learned potential PET-MAD searched for the face's reconstruction and the film's placing, and DFT relaxed the lowest that it found, with the ceramic's lower half held and the film's outer layers rigid. There is no dipole correction. Each material's crystal and surface energy, and an insulator's band edges, were calculated once beforehand, and aren't among this design's timed runs.", "check_against_measurements": {"summary": "The work of adhesion was compared with published wetting, mostly read at second hand (Samsonov 1980, Xiao 1996, Nicholas 1998, Frage 2002, and others). Nearly all is of liquid drops, whose works were divided by 0.78, the median ratio of the liquids' measured tensions to the calculated surface energies. Only six pairs on these crystals were scored, too few for a verdict. Changes between Ag, Cu, Co and Ni on TiN were 0.89 J/m² off, against 1.68 for predicting none. The one change of substrate was 2.7 J/m² off, against a single doubtful angle for Co on ZrN, so the least change is supported only for a change of metal. On TiN and TiC, Ag, Cu, Co and Sn came out 0.5 to 1.2 J/m² too high. Pairs that reacted in the laboratory or were disputed were left out, though some are allowed here, such as Co on TiC. The angle was not scored, and the height is unchecked. Those six are all on the rock salt structure. Two that were found later, Cu on Mo₂C and Ag on Ti₂SnC, were missed by 0.1 and 0.2 J/m². The second was calculated to wet fully, so its value is just twice silver's surface energy. The other structures are unchecked, as are films of Sb, Bi and compounds.", "properties": {"work of adhesion": {"bar": "missed, with an error in a change of 1.30 J/m² where at most 0.45 was allowed, on 4 independent changes where 8 were needed", "least_change_taken_as_resolved": "1.5 J/m²"}}}, "warnings": ["This face's ending names its highest atoms, or an ionic crystal's highest cation, which needn't make up its whole outer plane.", "The film is perfectly ordered, and none of its elements is let gather at a face. Its contact angle is only formal."], "work_of_adhesion_J_per_m2": 4.74, "work_to_part_J_per_m2": 4.74, "work_to_part_before_sides_relax_J_per_m2": 5.01, "work_to_part_by_PET_MAD_J_per_m2": 4.31, "contact_angle_degrees": 39, "metal_surface_energy_J_per_m2": 2.67, "ceramic_surface_energy_mean_of_both_faces_J_per_m2": 2.33, "first_layer_above_highest_ceramic_atom_angstrom": 2.28, "first_layer_to_nearest_ceramic_atom": {"Al–Al": {"least_angstrom": 7.03, "mean_angstrom": 7.06}, "Al–Ti": {"least_angstrom": 2.68, "mean_angstrom": 2.75}, "Al–C": {"least_angstrom": 3.49, "mean_angstrom": 3.61}, "Co–Al": {"least_angstrom": 6.9, "mean_angstrom": 6.91}, "Co–Ti": {"least_angstrom": 2.34, "mean_angstrom": 2.43}, "Co–C": {"least_angstrom": 3.56, "mean_angstrom": 3.69}}, "in_the_top_angstrom_of_a_cell_of_the_bare_face": "1 Ti", "area_angstrom2": 64.4, "film_principal_strains": [0.0203, -0.0628], "angle_as_laid_between_film_shortest_in_plane_bond_and_face_shortest_repeat_degrees": 27.0, "k_mesh": [5, 2, 1], "crystals": ["Ti₂AlC is indexed in P63/mmc, with a = 3.049 Å, c = 13.687 Å, as DFT relaxed it. It started from the Materials Project's entry mp-12990, which PET-MAD relaxed first.", "CoAl is indexed in Pm-3m, with a = 2.818 Å, as DFT relaxed it. It started from the Materials Project's entry mp-284, which PET-MAD relaxed first."], "structure_relaxed_by_PET_MAD": {"cell_angstrom": [[-4.574, 2.641, 0.0], [-6.099, -10.563, 0.0], [0.0, 0.0, 30.773]], "elements": ["Al", "Al", "Al", "Al", "Al", "Al", "Al", "Al", "Ti", "Ti", "Ti", "Ti", "Ti", "Ti", "Ti", "Ti", "C", "C", "C", "C", "C", "C", "C", "C", "Ti", "Ti", "Ti", "Ti", "Ti", "Ti", "Ti", "Ti", "Al", "Al", "Al", "Al", "Al", "Al", "Al", "Al", "Ti", "Ti", "Ti", "Ti", "Ti", "Ti", "Ti", "Ti", "C", "C", "C", "C", "C", "C", "C", "C", "Ti", "Ti", "Ti", "Ti", "Ti", "Ti", "Ti", "Ti", "Al", "Al", "Al", "Al", "Al", "Al", "Co", "Co", "Co", "Co", "Co", "Co", "Al", "Al", "Al", "Al", "Al", "Al", "Co", "Co", "Co", "Co", "Co", "Co", "Al", "Al", "Al", "Al", "Al", "Al", "Co", "Co", "Co", "Co", "Co", "Co", "Al", "Al", "Al", "Al", "Al", "Al", "Co", "Co", "Co", "Co", "Co", "Co"], "positions_angstrom": [[-7.624, -6.162, 5.5], [-6.099, -8.803, 5.5], [-6.099, -3.521, 5.5], [-4.574, -6.162, 5.5], [-4.574, -0.88, 5.5], [-3.05, -3.521, 5.5], [-3.05, 1.76, 5.5], [-1.525, -0.88, 5.5], [-6.099, -7.042, 7.73], [-9.149, -7.042, 7.73], [-4.575, -4.402, 7.73], [-7.624, -4.402, 7.73], [-3.05, -1.761, 7.73], [-6.099, -1.761, 7.73], [-1.525, 0.88, 7.73], [-4.575, 0.88, 7.73], [-4.574, -7.923, 8.892], [-7.624, -7.923, 8.892], [-3.05, -5.282, 8.892], [-6.099, -5.282, 8.892], [-1.525, -2.641, 8.892], [-4.574, -2.641, 8.892], [-0.0, -0.0, 8.892], [-3.05, -0.0, 8.892], [-7.624, -6.162, 10.03], [-6.099, -8.803, 10.03], [-6.099, -3.521, 10.03], [-4.574, -6.162, 10.03], [-4.574, -0.88, 10.03], [-3.049, -3.521, 10.03], [-3.049, 1.76, 10.03], [-1.525, -0.88, 10.03], [-6.101, -7.044, 12.302], [-9.153, -7.043, 12.304], [-4.576, -4.396, 12.302], [-7.623, -4.4, 12.302], [-3.051, -1.755, 12.309], [-6.096, -1.756, 12.307], [-1.527, 0.878, 12.308], [-4.579, 0.881, 12.309], [-7.623, -6.165, 14.57], [-6.1, -8.806, 14.582], [-6.099, -3.521, 14.578], [-4.574, -6.166, 14.567], [-4.576, -0.878, 14.592], [-3.046, -3.522, 14.574], [-9.147, -8.809, 14.577], [-1.528, -0.883, 14.594], [-4.571, -7.922, 15.73], [-7.621, -7.926, 15.729], [-3.049, -5.287, 15.72], [-6.1, -5.287, 15.726], [-1.525, -2.651, 15.753], [-4.58, -2.641, 15.736], [-0.006, 0.002, 15.739], [-3.044, -0.001, 15.754], [-6.086, -7.026, 16.89], [-9.129, -7.065, 16.845], [-4.548, -4.412, 16.838], [-7.63, -4.411, 16.894], [-3.056, -1.801, 16.882], [-6.121, -1.768, 16.924], [-1.533, 0.899, 16.927], [-4.541, 0.902, 16.879], [-5.677, -3.998, 19.244], [-3.599, -0.47, 19.256], [-7.677, -7.563, 19.223], [-3.336, -5.329, 19.216], [-1.344, -1.828, 19.259], [-5.415, -8.836, 19.25], [-5.477, -6.404, 19.169], [-3.481, -2.934, 19.119], [-1.429, 0.558, 19.271], [-7.81, -5.171, 19.185], [-5.713, -1.572, 19.255], [-3.721, 1.928, 19.106], [-6.65, -5.786, 21.231], [-4.607, -2.273, 21.246], [-2.595, 1.265, 21.236], [-4.365, -7.104, 21.23], [-2.342, -3.581, 21.234], [-0.282, -0.07, 21.25], [-4.492, -4.684, 21.288], [-2.46, -1.163, 21.295], [-6.528, -8.202, 21.28], [-6.784, -3.361, 21.277], [-4.746, 0.159, 21.296], [-8.811, -6.884, 21.291], [-5.637, -4.024, 23.28], [-3.604, -0.503, 23.28], [-7.67, -7.545, 23.28], [-3.35, -5.344, 23.28], [-1.317, -1.823, 23.28], [-5.383, -8.866, 23.28], [-5.51, -6.445, 23.28], [-3.477, -2.924, 23.28], [-1.444, 0.598, 23.28], [-7.797, -5.124, 23.28], [-5.764, -1.603, 23.28], [-3.731, 1.918, 23.28], [-6.653, -5.785, 25.273], [-4.62, -2.263, 25.273], [-2.587, 1.258, 25.273], [-4.366, -7.105, 25.273], [-2.333, -3.584, 25.273], [-0.3, -0.063, 25.273], [-4.493, -4.684, 25.273], [-2.46, -1.163, 25.273], [-6.526, -8.205, 25.273], [-6.78, -3.364, 25.273], [-4.747, 0.157, 25.273], [-8.813, -6.885, 25.273]]}, "structure_relaxed_by_DFT": {"cell_angstrom": [[-4.574, 2.641, 0.0], [-6.099, -10.563, 0.0], [0.0, 0.0, 30.773]], "elements": ["Al", "Al", "Al", "Al", "Al", "Al", "Al", "Al", "Ti", "Ti", "Ti", "Ti", "Ti", "Ti", "Ti", "Ti", "C", "C", "C", "C", "C", "C", "C", "C", "Ti", "Ti", "Ti", "Ti", "Ti", "Ti", "Ti", "Ti", "Al", "Al", "Al", "Al", "Al", "Al", "Al", "Al", "Ti", "Ti", "Ti", "Ti", "Ti", "Ti", "Ti", "Ti", "C", "C", "C", "C", "C", "C", "C", "C", "Ti", "Ti", "Ti", "Ti", "Ti", "Ti", "Ti", "Ti", "Al", "Al", "Al", "Al", "Al", "Al", "Co", "Co", "Co", "Co", "Co", "Co", "Al", "Al", "Al", "Al", "Al", "Al", "Co", "Co", "Co", "Co", "Co", "Co", "Al", "Al", "Al", "Al", "Al", "Al", "Co", "Co", "Co", "Co", "Co", "Co", "Al", "Al", "Al", "Al", "Al", "Al", "Co", "Co", "Co", "Co", "Co", "Co"], "positions_angstrom": [[-7.624, -6.162, 5.5], [-6.099, -8.803, 5.5], [-6.099, -3.521, 5.5], [-4.574, -6.162, 5.5], [-4.574, -0.88, 5.5], [-3.05, -3.521, 5.5], [-3.05, 1.76, 5.5], [-1.525, -0.88, 5.5], [-6.099, -7.042, 7.73], [-9.149, -7.042, 7.73], [-4.575, -4.402, 7.73], [-7.624, -4.402, 7.73], [-3.05, -1.761, 7.73], [-6.099, -1.761, 7.73], [-1.525, 0.88, 7.73], [-4.575, 0.88, 7.73], [-4.574, -7.923, 8.892], [-7.624, -7.923, 8.892], [-3.05, -5.282, 8.892], [-6.099, -5.282, 8.892], [-1.525, -2.641, 8.892], [-4.574, -2.641, 8.892], [-0.0, -0.0, 8.892], [-3.05, -0.0, 8.892], [-7.624, -6.162, 10.03], [-6.099, -8.803, 10.03], [-6.099, -3.521, 10.03], [-4.574, -6.162, 10.03], [-4.574, -0.88, 10.03], [-3.049, -3.521, 10.03], [-3.049, 1.76, 10.03], [-1.525, -0.88, 10.03], [-6.096, -7.041, 12.309], [-9.153, -7.041, 12.31], [-4.577, -4.398, 12.309], [-7.622, -4.405, 12.308], [-3.053, -1.758, 12.314], [-6.094, -1.757, 12.312], [-1.526, 0.876, 12.313], [-4.579, 0.882, 12.314], [-7.612, -6.162, 14.575], [-6.098, -8.803, 14.588], [-6.096, -3.522, 14.586], [-4.566, -6.173, 14.573], [-4.574, -0.882, 14.594], [-3.033, -3.524, 14.577], [-9.138, -8.813, 14.578], [-1.525, -0.879, 14.596], [-4.565, -7.927, 15.722], [-7.619, -7.918, 15.733], [-3.049, -5.286, 15.73], [-6.09, -5.287, 15.719], [-1.516, -2.64, 15.744], [-4.569, -2.642, 15.724], [0.002, -0.001, 15.725], [-3.049, -0.007, 15.746], [-6.075, -7.023, 16.902], [-9.134, -7.067, 16.845], [-4.545, -4.408, 16.838], [-7.626, -4.424, 16.905], [-3.052, -1.804, 16.892], [-6.11, -1.758, 16.916], [-1.538, 0.895, 16.914], [-4.539, 0.905, 16.886], [-5.678, -4.008, 19.239], [-3.605, -0.47, 19.245], [-7.684, -7.56, 19.21], [-3.344, -5.329, 19.204], [-1.349, -1.836, 19.251], [-5.411, -8.835, 19.244], [-5.482, -6.415, 19.149], [-3.481, -2.936, 19.115], [-1.422, 0.555, 19.226], [-7.807, -5.168, 19.162], [-5.718, -1.59, 19.221], [-3.723, 1.923, 19.111], [-6.651, -5.783, 21.22], [-4.61, -2.27, 21.235], [-2.593, 1.264, 21.22], [-4.367, -7.103, 21.218], [-2.34, -3.579, 21.22], [-0.286, -0.068, 21.237], [-4.493, -4.681, 21.265], [-2.465, -1.163, 21.266], [-6.532, -8.2, 21.248], [-6.786, -3.358, 21.245], [-4.746, 0.165, 21.268], [-8.815, -6.885, 21.266], [-5.638, -4.021, 23.268], [-3.606, -0.5, 23.268], [-7.671, -7.542, 23.268], [-3.351, -5.341, 23.268], [-1.318, -1.82, 23.268], [-5.384, -8.862, 23.268], [-5.511, -6.442, 23.268], [-3.478, -2.92, 23.268], [-1.446, 0.601, 23.268], [-7.798, -5.121, 23.268], [-5.766, -1.6, 23.268], [-3.733, 1.921, 23.268], [-6.655, -5.781, 25.261], [-4.622, -2.26, 25.261], [-2.589, 1.261, 25.261], [-4.368, -7.102, 25.261], [-2.335, -3.581, 25.261], [-0.302, -0.059, 25.261], [-4.495, -4.681, 25.261], [-2.462, -1.16, 25.261], [-6.528, -8.202, 25.261], [-6.782, -3.36, 25.261], [-4.749, 0.161, 25.261], [-8.815, -6.882, 25.261]]}, "notes_on_the_results": {"warnings": ["The ceramic itself would cleave for less than the work of adhesion, at 4.66 J/m²."]}, "run_times": ["search of a film's placings with PET-MAD (112 atoms): 55 s on 16 vCPUs (AMD EPYC).", "r²SCAN+rVV10 relaxation of a slab, 5 runs (48 to 112 atoms): 36 to 234 s each on 16 vCPUs (AMD EPYC, Intel Xeon)."]}